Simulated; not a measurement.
{"formula": "Na2NpGeO6", "space_group": "P4_2/m", "property": "refractive index and optical absorption", "method": {"name": "r²SCAN by independent particles, moved to HSE06's gap, without excitons, local fields, phonons or spin–orbit coupling", "program": "dft", "known_error": "We have no test on magnets, and in our tests on 54 other crystals with direct gaps over 1.2 eV, it missed the refractive index measured below the gap by 3% on average."}, "notes": ["Spin–orbit coupling, which is left out, splits a partly filled f shell, and may change the gap and this spectrum markedly.", "The onsets share the error of HSE06's gap. We have no test on such magnets, and in our tests on four magnetic dioxides of actinides HSE06 missed the measured gap by 0.3 eV on average.", "The remaining notes are on the crystal's structure and ground state.", "A partly filled 5f shell has several states in r²SCAN, and a calculation can end in one that is up to 0.1 eV per atom above the lowest, with another gap and another ranking of the magnetic orders.", "The ground state's moments on neptunium are the spins alone, without the orbital moments that spin–orbit coupling brings. The real moments on neptunium, and their order, may be quite different, or they may vanish.", "r²SCAN puts the filled 5f levels of neptunium too high and the empty ones too low, so the real gap may be much wider than r²SCAN's, as it was by 1.5 to 2 eV in our tests of three dioxides.", "With spin–orbit coupling a gap in r²SCAN is usually too narrow, so it needn't be nearer the real one than the gap without.", "r²SCAN can choose the wrong magnetic order, or give one to a crystal that really has none."], "caution": "Some of these results are doubtful; see the notes after them.", "structure": {"cell": {"a": 5.364, "c": 9.587}, "sites": [["Na", "2c", 0, 0.5, 0], ["Na", "2e", 0, 0, 0.25], ["Np", "2d", 0, 0.5, 0.5], ["Ge", "2f", 0.5, 0.5, 0.25], ["O", "4j", 0.2024, 0.1584, 0], ["O", "8k", 0.2683, 0.3404, 0.3453]], "relaxed_in": "r²SCAN", "starting_structure": "a guess, made by putting other elements into another crystal's structure, and relaxing or resizing it with learned potentials"}, "values": {"refractive_index_at_long_wavelengths": 1.78, "electronic_permittivity": 3.18, "refractive_index_at_589_nm": 1.81, "refractive_index_at_589_nm_by_polarisation": {"across c": 1.83, "along c": 1.77}, "birefringence_at_long_wavelengths": 0.067, "birefringence_at_589_nm": 0.064, "abbe_number": 38, "onset_of_direct_absorption_at_1_per_μm_eV": 4.38, "onset_above_band_gap_eV": 0.37, "onset_of_direct_absorption_at_10_per_μm_eV": 5.41, "direct_absorption_at_589_nm_per_μm": 0, "efficiency_of_an_ideal_solar_cell_0.5_μm_thick_by_direct_absorption_percent": 0.0}, "ground_state": {"method": "r²SCAN", "program": "dft", "energy_above_hull_meV_per_atom": 0, "magnetic_order": "ferromagnetic", "kind_of_order_is_decided_in_this_method": false}, "notes_on_the_results": {"notes": ["Every transition is moved up by 2.33 eV, which makes the least direct gap 4.01 eV, as in HSE06. That is also its band gap.", "The transition across r²SCAN's least direct gap, at Γ, is forbidden or nearly so: its Kane energy 2|p|²/m is under 0.01 eV. The first transition at that point whose mean Kane energy is 1 eV or more lies 2.18 eV higher.", "Direct absorption that is under 1 per μm, but can still matter in a thick piece, begins at the least direct gap of 4.01 eV.", "The polarisations' onsets lie close together: their spread, from where one reaches 1 per μm to where all do, is 0.02 eV.", "Up to 11 eV, the mean ε₂, smoothed by 0.1 eV, has peaks of 2.8 at 6.0 eV, 1.9 at 7.8 eV, 2.4 at 9.0 eV and 2.4 at 10.2 eV.", "The shift exceeds the gap that it corrects, so the strength of the absorption near the edge is uncertain. Where that absorption is strong, the index is uncertain too, even at long wavelengths. In a magnet one shift for all transitions is crude, and those within an ion's own shell, which colour many such crystals, are missing. With Np, spin–orbit coupling could lower the edge by anything from almost nothing to about 1.2 eV, and no value from this spectrum is corrected for that. If p, d or f levels of Np form a band edge, spin–orbit coupling mixes them, which can brighten a weak or forbidden transition, though not one that parity forbids. r²SCAN misplaces the f levels of Np, so the transitions from or to them are unreliable.", "The remaining notes are on the crystal's structure and ground state.", "The magnetic order is undecided, since the lowest states are too close to rank with confidence."]}, "run_times": {"this_property": ["HSE06 single point, 2 runs (20 atoms, 32 k-points, spin-polarised): 2.4 to 4.1 min each on 16 vCPUs (Intel Xeon).", "PBEsol+U single point, 2 runs (20 atoms, 8 k-points, spin-polarised): 5 to 7 s each on 4 vCPUs (AMD EPYC).", "PBEsol+U search for the lowest filling of the orbitals (20 atoms, 8 k-points, spin-polarised, light settings): 19 s on 4 vCPUs (AMD EPYC).", "r²SCAN single point with independent-particle optics, 2 runs (20 atoms, 144 k-points, spin-polarised): 25 s (1 k-point for the optics, 53 empty bands) and 4.4 min (84 empty bands, k·p interpolation between the k-points) on 16 vCPUs (AMD EPYC).", "Together these used 3.1 vCPU-hours."]}}